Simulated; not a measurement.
{"formula": "Mg2Sn", "space_group": "Fm-3m", "property": "the electronic and static permittivities, Born charges and optical vibrations at Γ", "method": {"name": "the dielectric response, starting from the crystal as relaxed in HSE06", "program": "our DFT code", "run_in": "HSE06", "as_run": ["Our DFT code calculated the response to a field and the vibrations at Γ by perturbation theory in HSE06, for the relaxed crystal."], "by_quantity": ["birefringence: HSE06, of the electrons alone, at long wavelengths; in size", "refractive index: HSE06, of the electrons alone, at long wavelengths"], "in_general": "Perturbation theory gives the electronic permittivity and, except in most magnets, the Born charges. Where it can't take the ground state's functional, another stands in. Harmonic vibrations give the ions' part. Against measurements, r²SCAN's electronic permittivity was typically 5% off (HSE06's 2%), at worst 31% high or 66% low, and the top frequency 3%. Across 120 crystals, r²SCAN's static permittivity was typically 4% off below 20, and 21% above. Our DFT code gives the electrons' response and force constants. A repeat uses VASP. Our own scripts take slopes where runs give only forces or Berry phases, impose symmetry and sum rules, find the modes, and apply Gonze and Lee's formulas."}, "notes": ["Our DFT code calculated the response to a field and the vibrations at Γ by perturbation theory in HSE06, for the relaxed crystal."], "structure": {"cell": {"a": 6.761}, "sites": [["Mg", "8c", 0.25, 0.25, 0.25], ["Sn", "4a", 0, 0, 0]], "relaxed_in": "HSE06", "starting_structure": "a measured one from the Crystallography Open Database"}, "values": {"electronic_permittivity": 15.7, "static_permittivity": 23.5, "refractive_index": 3.963, "birefringence": 0, "lowest_optical_vibration_at_Γ_in_cm⁻¹": 191, "highest_vibration_at_Γ_without_the_longitudinal_shift_in_cm⁻¹": 224, "highest_vibration_at_Γ_with_the_longitudinal_shift_in_cm⁻¹": 234}, "notes_on_the_results": {"notes": ["Electronic permittivity ε∞, with the ions held: 15.70. Well below the gap and above the vibrations, the mean gives a refractive index of 3.963.", "Born charges in e, as means over directions: Mg +1.97, Sn −3.93.", "Static permittivity, with the ions free and the cell held: 23.5. The ions' part comes from the vibration at 191 cm⁻¹, whose kinetic energy is 71% Mg and 29% Sn.", "Optical vibrations at Γ, without the longitudinal shift, in cm⁻¹: 191* (×3), 224 (×3). Those marked * are infrared-active. The lowest one's kinetic energy is 71% Mg and 29% Sn, and the highest one's 100% Mg. With the field that a long polar wave brings, the highest frequency in any direction is 234 cm⁻¹, and that vibration's kinetic energy is 71% Mg and 29% Sn."]}, "run_times": {"this_calculation": ["Our DFT code, HSE06 DFPT Γ-point phonons with their ground state (3 atoms, 6×6×6 k-mesh): 39 s on 16 vCPUs (AMD EPYC).", "Our DFT code, HSE06 single point (3 atoms, 4×4×4 k-mesh): 3 s on 16 vCPUs (AMD EPYC).", "Our DFT code, HSE06 DFPT permittivity and Born charges with their ground state (3 atoms, 4×4×4 k-mesh, 8×8×8 non-uniform k-mesh for the field's response in a reduced basis, 3×3×3 k-mesh for the exact exchange in that response): 35 s on 16 vCPUs (AMD EPYC).", "Together these used 21 vCPU-minutes."]}}